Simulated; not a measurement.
{"series": "Nb in conducting nitrides, on a metal's site", "what_changes": "the host", "about": "These values are gathered from the members' own records, and the series may have further members that aren't given here. A pair of members is compared in the methods that have both. The methods disagree on it if two put it in opposite orders, each by more than any stated margin, and it's otherwise too close to tell if one is within that margin. Signs are counted likewise. A percentage is null where the mean size is within the margin. Agreement between methods doesn't show that they're right.", "quantities": [{"quantity": "the solution energy from the guest's element, with the replaced atom going to its own pure element, in eV", "methods_and_checks": ["Calculated in the DFT code at 0 K, at r²SCAN's structures, which began from a learned potential's search. The other methods are single points. These solution energies haven't been checked against measurements."], "members": [{"member": "TiN (Ti site)", "r²SCAN": 1.69, "PBEsol": 1.52, "RPBE": 1.46, "optB86b-vdW": 1.55}, {"member": "Ti₂AlN (Al site)", "r²SCAN": 1.13, "PBEsol": 1.3, "RPBE": 1.2, "optB86b-vdW": 1.28}, {"member": "Ti₂AlN (Ti site)", "r²SCAN": 0.87, "PBEsol": 0.85, "RPBE": 0.78, "optB86b-vdW": 0.85}, {"member": "Ti₂N (Ti site)", "r²SCAN": 0.71, "PBEsol": 0.68, "RPBE": 0.62, "optB86b-vdW": 0.68}, {"member": "ordered TiAlN₂ (Al site)", "r²SCAN": -0.12, "PBEsol": -0.41, "RPBE": -0.31, "optB86b-vdW": -0.28}, {"member": "ordered TiAlN₂ (Ti site)", "r²SCAN": 1.79, "PBEsol": 1.59, "RPBE": 1.53, "optB86b-vdW": 1.65}, {"member": "ordered Ti₂CN (Ti site)", "r²SCAN": 1.14, "PBEsol": 1.02, "RPBE": 0.94, "optB86b-vdW": 1.05}, {"member": "V₂N (V site)", "r²SCAN": 0.55, "PBEsol": 0.54, "RPBE": 0.46, "optB86b-vdW": 0.51}, {"member": "hexagonal VN (V site)", "r²SCAN": 0.67, "PBEsol": 0.72, "RPBE": 0.56, "optB86b-vdW": 0.65}, {"member": "ZrN (Zr site)", "r²SCAN": 1.61, "PBEsol": 1.52, "RPBE": 1.49, "optB86b-vdW": 1.55}, {"member": "orthorhombic MoN (Mo site)", "note": "Its own record lists a doubt.", "r²SCAN": -1.25, "PBEsol": -1.14, "RPBE": -1.17, "optB86b-vdW": -1.17}, {"member": "tetragonal Mo₂N (Mo site)", "note": "Its own record lists a doubt.", "r²SCAN": -1.44, "PBEsol": -1.2, "RPBE": -1.27, "optB86b-vdW": -1.26}, {"member": "HfN (Hf site)", "r²SCAN": 1.23, "PBEsol": 1.27, "RPBE": 1.14, "optB86b-vdW": 1.24}, {"member": "Ta₄N₅ (Ta site)", "r²SCAN": -0.04, "PBEsol": 0.06, "RPBE": -0.01, "optB86b-vdW": 0.03}, {"member": "Ta₅N₆ (Ta site)", "note": "Its own record lists a doubt.", "r²SCAN": -0.09, "PBEsol": -0.06, "RPBE": -0.09, "optB86b-vdW": -0.07}, {"member": "ordered Ta₄N₃ (Ta site)", "note": "Its own record lists a doubt.", "r²SCAN": -0.27, "PBEsol": -0.21, "RPBE": -0.25, "optB86b-vdW": -0.23}, {"member": "ordered TiTaN₂ (Ta site)", "r²SCAN": -0.3, "PBEsol": 0.15, "RPBE": -0.1, "optB86b-vdW": 0.02}, {"member": "ordered TiTaN₂ (Ti site)", "r²SCAN": 1.61, "PBEsol": 1.95, "RPBE": 1.67, "optB86b-vdW": 1.86}, {"member": "NbO-type WN (W site)", "r²SCAN": -0.9, "PBEsol": -0.79, "RPBE": -0.83, "optB86b-vdW": -0.82}, {"member": "tetragonal W₂N (W site)", "note": "Its own record lists a doubt.", "r²SCAN": -1.61, "PBEsol": -1.52, "RPBE": -1.53, "optB86b-vdW": -1.52}], "agreement": {"margin": 0.05, "all methods": {"on_each_member's_sign": {"agree": 18, "disagree": 1, "too_close_to_tell": 1}, "on_each_pair's_order": {"agree": 175, "disagree": 7, "too_close_to_tell": 8}}, "PBEsol against r²SCAN": {"on_each_member's_sign": {"agree": 18, "disagree": 1, "too_close_to_tell": 1}, "on_each_pair's_order": {"agree": 176, "disagree": 6, "too_close_to_tell": 8}, "mean_difference": 0.043, "mean_absolute_difference_as_percent_of_the_mean_size": 14.3, "mean_absolute_difference_in_changes_between_members_as_percent_of_their_mean_size": 15.9}, "RPBE against r²SCAN": {"on_each_member's_sign": {"agree": 19, "disagree": 0, "too_close_to_tell": 1}, "on_each_pair's_order": {"agree": 176, "disagree": 5, "too_close_to_tell": 9}, "mean_difference": -0.0345, "mean_absolute_difference_as_percent_of_the_mean_size": 11.8, "mean_absolute_difference_in_changes_between_members_as_percent_of_their_mean_size": 12.2}, "optB86b-vdW against r²SCAN": {"on_each_member's_sign": {"agree": 18, "disagree": 0, "too_close_to_tell": 2}, "on_each_pair's_order": {"agree": 176, "disagree": 4, "too_close_to_tell": 10}, "mean_difference": 0.0295, "mean_absolute_difference_as_percent_of_the_mean_size": 10.5, "mean_absolute_difference_in_changes_between_members_as_percent_of_their_mean_size": 11.6}}}, {"quantity": "the migration barrier of the guest and a vacancy as a pair, along the easiest direction, in eV"}, {"quantity": "the activation energy at a fixed concentration of vacancies, in eV"}, {"quantity": "the binding energy of the lowest pair of the guest and a vacancy, positive where they attract, in eV"}]}